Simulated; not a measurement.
{"formula": "Hg3TaSe2F6", "space_group": "C2/m", "property": "band gap", "method": {"name": "HSE06, without phonons or spin–orbit coupling, but for the values that name the coupling", "program": "dft", "known_error": "We have no test on such magnets, and in our tests on 44 magnetic insulators of 3d metals HSE06 missed the measured gap by 0.7 eV on average."}, "notes": ["Whether the gap is direct is judged in the zone of the magnetic cell, which is twice as large as the crystal's primitive cell and folds its bands.", "That is with the moments along c, and is only an estimate, since a magnet's band edges may be other states in the two methods.", "The remaining notes are on the crystal's structure and ground state.", "r²SCAN+rVV10 can choose the wrong magnetic order, or give one to a crystal that really has none."], "caution": "The crystal's structure or ground state is in some doubt; see the notes after the results.", "values": {"band_gap_eV": 0.55, "gap_type": "indirect", "least_direct_gap_eV": 0.95, "band_gap_with_spin_orbit_eV": 0.55, "sizes_of_the_largest_moments_within_atomic_spheres_μB": {"Hg": 0.24, "Se": 0.14}}, "structure": {"cell": {"a": 14.685, "b": 7.229, "c": 4.669, "beta": 102.79}, "sites": [["Hg", "2a", 0, 0, 0], ["Hg", "4f", 0.25, 0.25, 0.5], ["Ta", "2d", 0, 0.5, 0.5], ["Se", "4i", 0.1966, 0, 0.1366], ["F", "4i", 0.4168, 0, 0.7607], ["F", "8j", 0.0758, 0.3106, 0.7171]], "relaxed_in": "r²SCAN+rVV10", "starting_structure": "a calculated one from the Alexandria database"}, "ground_state": {"method": "r²SCAN+rVV10", "program": "dft", "energy_above_hull_meV_per_atom": 17, "band_gap_eV": 0.14, "band_gap_with_spin_orbit_eV": 0.14, "magnetic_order": "antiferromagnetic"}, "notes_on_the_results": {"notes": ["Spin–orbit coupling doesn't change the gap in r²SCAN+rVV10 on this structure, and so is taken not to change HSE06's.", "The coupling changes the ground state's gap by at most a third, and on average narrows its direct gaps by under a third of the least one, so the bands are taken not to be inverted by it.", "The remaining notes are on the crystal's structure and ground state.", "In its magnetic order, a distortion strains the crystal by up to 0.3% and shifts atoms by up to 0.01 Å, which is averaged out in the structure that is given.", "The ground state's band edges weren't searched for again with spin–orbit coupling, so its gap with that may be too wide."]}, "run_times": {"this_property": ["HSE06 single point with band energies, 3 runs (24 atoms, 3×3×3 k-mesh, spin-polarised): from 2.2 min to 3.2 min (both of those: bands at 7 k-points) on 32 vCPUs (Intel Xeon), summing to 8.1 min.", "PBEsol+U single point (24 atoms, 8 k-points, spin-polarised): 21 s on 4 vCPUs (Intel Xeon).", "HSE06 single point (24 atoms, 3×3×3 k-mesh, spin-polarised): 87 s on 32 vCPUs (Intel Xeon).", "Together these used 5.1 vCPU-hours."]}}